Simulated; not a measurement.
{"formula": "SrZn2Sb2", "space_group": "P-3m1", "property": "pair of antisites", "of": {"defect": "Sr and Zn on each other's sites", "ends_as": "another defect, in which an exchanged atom lies far from the site that it was given", "charge": 0}, "method": {"name": "r²SCAN+rVV10 supercell, relaxed in a fixed cell", "program": "dft", "known_error": "It wasn't checked against measurement; in our tests larger cells changed it by up to 0.52 eV, and may change it by more where the two atoms aren't neighbours or leave their sites."}, "notes": ["Two nearby atoms of unlike elements, from among Sb, Sr and Zn, were exchanged in a supercell of 50 atoms that repeats every 10.9 Å, and all atoms were relaxed in the fixed cell.", "The values leave out spin–orbit coupling."], "caution": "Some of these results are doubtful; see the notes after them.", "structure": {"cell": {"a": 4.486, "c": 7.684}, "sites": [["Sr", "1a", 0, 0, 0], ["Zn", "2d", "1/3", "2/3", 0.3669], ["Sb", "2d", "1/3", "2/3", 0.729]], "relaxed_in": "r²SCAN+rVV10", "starting_structure": "a measured one from the Crystallography Open Database"}, "values": {"energy_to_exchange_two_nearby_atoms_eV": 2.63}, "ground_state": {"method": "r²SCAN+rVV10", "program": "dft", "energy_above_hull_meV_per_atom": 0, "magnetic_order": "none"}, "notes_on_the_results": {"notes": ["The cheapest pair is Sr–Zn (3.83 Å), whose exchange takes 2.63 eV.", "The exchanged Zn ends 1.6 Å and the exchanged Sr ends 2.4 Å from the site that it was given, so the energy is that of what the swap turns into, and not of a plain pair of antisites. The distances that shorten by 0.4 Å or more, to under 3.6 Å, are 1 Sb–Sr from 5.23 to 3.20 Å, 2 Sr–Zn from 4.49 to 3.08 Å, 2 Sb–Sr from 5.28 to 3.39 Å, 3 Sb–Zn from 3.32 to 2.68 Å, 2 Sr–Zn from 4.49 to 3.39 Å, 1 Sr–Zn from 5.57 to 3.39 Å and 1 more, which may include new bonds. In all, 1 Zn and 1 Sr move by 1.6 to 2.4 Å.", "A learned potential (PET-OMat) gave DFT its first guesses. It also pushed the atoms around this pair to look for other minima, and the lowest that it reached in that way led DFT to a higher form. Also relaxed: Sr–Zn (3.83 Å) from a pushed guess, 0.22 eV higher; Sb–Zn (2.69 Å), 0.28 eV higher; Sb–Zn (2.78 Å), 0.30 eV higher. That comparison is only on the relaxation's coarser k-points. A further pair was relaxed only with that potential, which puts Sb–Sr (3.32 Å) higher, though it can misrank them.", "The remaining notes are on the crystal's structure and ground state.", "Learned potentials relaxed some other structures of this formula and put them higher, and DFT didn't calculate them, so one may still be lower.", "The ground state's bands, in r²SCAN+rVV10, touch or overlap only slightly, and that functional can close a real gap."]}, "run_times": {"this_property": ["The learned potential PET-OMat, relaxations of a supercell with an antisite pair (50 atoms, 4 defect positions): 61 s on 16 vCPUs (AMD EPYC).", "r²SCAN+rVV10 relaxation in a fixed cell, 5 runs (50 atoms, 18 k-points): from 79 s (6 steps) to 1.9 min (8 steps) on 16 vCPUs (AMD EPYC), summing to 7.6 min.", "r²SCAN+rVV10 single point, 2 runs: 26 s (5 atoms, 1,200 k-points) and 4.4 min (50 atoms, 120 k-points) on 16 vCPUs (AMD EPYC).", "r²SCAN+rVV10 single point (5 atoms, 180 k-points): 10 s on 4 vCPUs (AMD EPYC).", "Together these used 3.6 vCPU-hours.", "Its runs, timed or not, include those on the perfect crystal."]}}